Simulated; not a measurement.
{"formula": "MgHg2S3", "space_group": "Imm2", "property": "self-trapping of a carrier as a small polaron", "of": {"carrier": "hole"}, "method": {"name": "r²SCAN+rVV10 supercell at one k-point, searched from several distortions in PBEsol, with the carrier's self-interaction avoided by taking its energy from an orbital of the distorted, neutral cell and its forces from a run with a twentieth of it, and corrected for the cell's size", "program": "VASP 6.6.1, with our DFT code for the permittivities, and pydefect 0.10.1 for the correction", "known_error": "In 34 cases in oxides and halides, of which only three were free holes, it agreed with measurement on whether a carrier traps itself."}, "notes": ["The values leave out spin–orbit coupling.", "The remaining notes are on the crystal's structure and ground state.", "Without spin–orbit coupling, a narrow gap in r²SCAN+rVV10 of a compound of Sb, Te, Hg or Tl can be too wide as well as too narrow."], "caution": "Some of these results are doubtful; see the notes after them.", "structure": {"cell": {"a": 4.125, "b": 12.313, "c": 5.781}, "sites": [["Mg", "2a", 0, 0, 0], ["Hg", "4d", 0, 0.3348, 0.0057], ["S", "2b", 0, 0.5, 0.2739], ["S", "4d", 0, 0.161, 0.2455]], "relaxed_in": "r²SCAN+rVV10", "starting_structure": "a calculated one from the Alexandria database"}, "values": {"trapping_energy_eV": 0.0}, "ground_state": {"method": "r²SCAN+rVV10", "program": "our DFT code", "energy_above_hull_meV_per_atom": 54, "magnetic_order": "none"}, "notes_on_the_results": {"notes": ["The supercell has 48 atoms, and its images lie 10.1 Å apart. In that cell, at one mean-value k-point, away from Γ, VASP relaxed four starting distortions with PBEsol, in which none bound the hole, and then the likeliest that hadn't stayed localised with r²SCAN+rVV10. In r²SCAN+rVV10, at that k-point, the undistorted cell's highest filled orbital is 71% on S and 27% on Hg, counting only what lies within spheres about the atoms.", "No self-trapped hole was found. Held on a single S (one with 2 Hg and 2 Mg neighbours), it costs 0.39 eV more than a free hole at the valence-band top, and is on the verge of spreading out. So the trapping energy is given as 0. A large polaron, wider than the cell, isn't ruled out.", "A starting distortion around a single atom was calculated for S and Hg, and for no other element. The valence-band top is mixed with Hg's 5d levels, which r²SCAN+rVV10 puts too high. That favours a free hole, so a hole that would trap itself may have been missed.", "Another form of this crystal is 1 meV per atom lower, so this one may be unstable to a distortion that this supercell can't hold."]}, "run_times": {"this_property": ["Our DFT code, r²SCAN single point, 2 runs (6 atoms): 4 s (64 k-points) and 12 s (243 k-points) on 4 vCPUs (Intel Xeon 6975P-C).", "Our DFT code, r²SCAN single point with band energies (6 atoms, 144 k-points, bands at 162 k-points): 7 s on 16 vCPUs (AMD EPYC).", "Our DFT code, r²SCAN single point with band energies (6 atoms, 144 k-points, bands at 4 k-points): 7 s on 4 vCPUs (Intel Xeon Platinum 8488C).", "Our DFT code, r²SCAN DFPT Γ-point phonons, permittivity and Born charges with their ground state (6 atoms, 144 k-points, 972-point k-mesh for the density and further k-points of its own for the field's response): 58 s on 16 vCPUs (AMD EPYC).", "pydefect, finite-size charge corrections, 2 runs: 3 s each on 4 vCPUs (AMD EPYC)."]}}